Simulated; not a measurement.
{"formula": "CuP15", "space_group": "P-1", "property": "one free layer's structure and bands, and the energy to peel it off the crystal", "method": {"name": "r²SCAN+rVV10, with HSE06 for the gap that is marked so", "program": "dft", "known_error": "In our tests its exfoliation energies lay within the wide scatter of measurements for three crystals and 35% under the one measurement for a fourth, the gaps of 11 monolayers were on average a fifth narrower than tunnelling spectra give on a substrate (which itself narrows them), and the ionisation energies of three dichalcogenides were within 0.15 eV of the usual values on a substrate, so that with the narrow gaps their affinities came out 0.4 to 0.6 eV too large, while wide-gap BN's ionisation energy was 1.5 eV too small. Those tests were all without HSE06."}, "notes": ["Here k is in the reciprocal vectors of the layer's cell.", "The layer's values leave out spin–orbit coupling.", "The layer was relaxed with about 14 Å of vacuum between its images, keeping its symmetry, and wasn't tested for distortions or unstable vibrations. Its cell is converged to about 0.3% by its stress, with any steps made between relaxations in fixed cells.", "The space group and the ground state are the bulk crystal's, as are the sizes of the errors in the later notes, though their warnings about the method hold for the layer too.", "The remaining notes are on the crystal's structure and ground state.", "The gap in r²SCAN+rVV10 is typically 20 to 30% too narrow, by our tests."], "caution": "Some of these results are doubtful; see the notes after them.", "structure": {"free_layer": {"layer_group_in_its_standard_setting": "p-1", "cell": {"a": 7.116, "b": 8.946, "gamma": 106.85}, "columns": ["element", "x", "y", "height_Å"], "atoms": [["Cu", 0.6181, 0.7837, -0.193], ["Cu", 0.3819, 0.2163, 0.193], ["P", 0.7315, 0.4863, -4.477], ["P", 0.3779, 0.1518, -4.063], ["P", 0.0517, 0.8398, -4.046], ["P", 0.7576, 0.7047, -3.403], ["P", 0.9535, 0.3869, -3.376], ["P", 0.4576, 0.3915, -3.341], ["P", 0.6038, 0.0505, -3.173], ["P", 0.2564, 0.7181, -3.133], ["P", 0.1135, 0.0532, -2.802], ["P", 0.78, 0.2335, -1.847], ["P", 0.0683, 0.5535, -1.744], ["P", 0.4269, 0.8872, -1.647], ["P", 0.5814, 0.3765, -1.334], ["P", 0.792, 0.6286, -1.324], ["P", 0.2065, 0.992, -0.872], ["P", 0.7935, 0.008, 0.872], ["P", 0.208, 0.3714, 1.324], ["P", 0.4186, 0.6235, 1.334], ["P", 0.5731, 0.1128, 1.647], ["P", 0.9317, 0.4465, 1.744], ["P", 0.22, 0.7665, 1.847], ["P", 0.8865, 0.9468, 2.802], ["P", 0.7436, 0.2819, 3.133], ["P", 0.3962, 0.9495, 3.173], ["P", 0.5424, 0.6085, 3.341], ["P", 0.0465, 0.6131, 3.376], ["P", 0.2424, 0.2953, 3.403], ["P", 0.9483, 0.1602, 4.046], ["P", 0.6221, 0.8482, 4.063], ["P", 0.2685, 0.5137, 4.477]], "relaxed_in": "r²SCAN+rVV10"}, "bulk_crystal": {"cell": {"a": 6.981, "b": 8.866, "c": 10.96, "alpha": 101.86, "beta": 97.26, "gamma": 105.4}, "sites": [["Cu", "2i", 0.129, 0.2741, 0.4928], ["P", "2i", 0.0593, 0.4493, 0.2167], ["P", "2i", 0.0404, 0.8353, 0.3623], ["P", "2i", 0.1047, 0.658, 0.6455], ["P", "2i", 0.111, 0.2277, 0.841], ["P", "2i", 0.161, 0.837, 0.0756], ["P", "2i", 0.1881, 0.0902, 0.1617], ["P", "2i", 0.1862, 0.4904, 0.8987], ["P", "2i", 0.2466, 0.6822, 0.3429], ["P", "2i", 0.2557, 0.0893, 0.3668], ["P", "2i", 0.2947, 0.8848, 0.7806], ["P", "2i", 0.3278, 0.5299, 0.6034], ["P", "2i", 0.4063, 0.7825, 0.205], ["P", "2i", 0.4457, 0.5481, 0.8], ["P", "2i", 0.4755, 0.1925, 0.1055], ["P", "2i", 0.4592, 0.9913, 0.6473]], "relaxed_in": "r²SCAN+rVV10", "starting_structure": "a guess, made by putting other elements into another crystal's structure, and relaxing or resizing it with learned potentials"}}, "values": {"exfoliation_energy_meV_per_Å2": 24.7, "exfoliation_energy_meV_per_atom": 46, "layer_band_gap_eV": 1.61, "layer_gap_is_direct": null, "layer_least_direct_gap_eV": 1.62, "layer_least_direct_gap_at": "Γ", "layer_band_gap_hse06_eV": 2.15, "layer_ionisation_energy_eV": 5.6, "layer_electron_affinity_eV": 3.99, "layer_magnetic_order": "none", "layer_thickness_between_outermost_nuclei_Å": 8.95, "layer_strain_when_freed_percent": {"least": -0.4, "greatest": 2.5}, "layer_spacing_in_the_crystal_Å": 10.53, "shortest_contact_between_layers_Å": 3.34}, "ground_state": {"method": "r²SCAN+rVV10", "program": "dft", "energy_above_hull_meV_per_atom": 30, "magnetic_order": "none"}, "notes_on_the_results": {"notes": ["The layer's gap comes out indirect, with its valence top at a point near k = (0.07, 0.17) and its conduction bottom at Γ, but by under 0.1 eV, too little for the method to settle.", "In HSE06, by the DFT code, at the same positions and without spin–orbit coupling, the layer's gap is 2.15 eV, direct or nearly so. The crystal's gap in HSE06 is 1.79 eV.", "The shortest contact between the crystal's layers is P–P, which may be partly a chemical bond, unlike those in the van der Waals crystals of our tests."]}, "run_times": {"this_property": ["r²SCAN+rVV10 single point, 13 runs (32 atoms): from 11 s to 15 s (both of those: 36 k-points) on 16 vCPUs (AMD EPYC), summing to 2.8 min.", "r²SCAN+rVV10 relaxation in a fixed cell, 7 runs (32 atoms, 12 k-points, cell with vacuum): from 21 s (4 steps) to 38 s (9 steps) on 16 vCPUs (AMD EPYC), summing to 3.6 min.", "r²SCAN+rVV10 single point with band energies, 2 runs (32 atoms, 12 k-points, cell with vacuum): 50 s (bands at 60 k-points) and 51 s (bands at 54 k-points) on 16 vCPUs (AMD EPYC).", "HSE06 single point with band energies, 2 runs (32 atoms): 44 s (6 k-points, bands at 5 k-points, cell with vacuum) and 53 s (16 k-points, bands at 8 k-points) on 32 vCPUs (AMD EPYC).", "Together these used 3.0 vCPU-hours."]}}